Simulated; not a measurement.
{"formula": "Rb2Cu2Cl5", "space_group": "Ima2", "property": "plasma frequency and Fermi velocity", "method": {"name": "r²SCAN+U+rVV10 (U = 3 eV on Cu)", "program": "The DFT code and BoltzTraP2 26.3.1", "known_error": "In our tests on 28 metals, its plasma frequencies missed the measured ones by 13% in the median and were mostly too high, most of all in the magnets Fe and FeSn, at 1.7 and 2.6 times the measured."}, "notes": ["BoltzTraP2 interpolated the bands from 4232 irreducible k-points. The sums over the Fermi surface are at 300 K, without spin–orbit coupling. The plasma frequency is Drude's, unscreened. All electrons are taken to have one mean free path λ, which isn't calculated. Correlations that make electrons heavier are left out.", "These figures depend on the U, and this method can leave a real Mott insulator metallic.", "These are the figures of the magnetic order that is given, and can change much with that order.", "The remaining notes are on the crystal's structure and ground state.", "r²SCAN+U+rVV10 can choose the wrong magnetic order, or give one to a crystal that really has none."], "caution": "Some of these results are doubtful; see the notes after them.", "structure": {"cell": {"a": 21.221, "b": 6.634, "c": 6.662}, "sites": [["Rb", "8c", 0.1101, 0.0016, 0], ["Cu", "4a", 0, 0, 0.5007], ["Cu", "4b", 0.25, 0.5813, 0.9631], ["Cl", "4b", 0.25, 0.6012, 0.6103], ["Cl", "8c", 0.0001, 0.7497, 0.7505], ["Cl", "8c", 0.1484, 0.007, 0.5103]], "relaxed_in": "r²SCAN+U+rVV10 (U = 3 eV on Cu)", "starting_structure": "a calculated one from the Alexandria database"}, "values": {"plasma_frequency_eV": 1.61, "rms_fermi_velocity_1e5_m_per_s": 3.15, "resistivity_times_mean_free_path_1e-16_ohm_m2": 88.3, "lowest_plasma_frequency_eV": 0.11, "highest_plasma_frequency_eV": 1.97, "resistivity_times_mean_free_path_along_best_axis_1e-16_ohm_m2": 47.5, "resistivity_times_mean_free_path_along_worst_axis_1e-16_ohm_m2": null, "spin_polarisation_of_current_percent": 1}, "ground_state": {"method": "r²SCAN+U+rVV10", "program": "dft", "energy_above_hull_meV_per_atom": 18, "magnetic_order": "ferromagnetic", "kind_of_order_is_decided_in_this_method": false}, "notes_on_the_results": {"notes": ["The plasma frequency is 1.97 eV along c, 1.97 along b and 0.11 along a, with a root mean square of 1.61.", "The resistivity times λ is 47.5 × 10⁻¹⁶ Ω m² along c, 78.7 along b and 4200 along a, with a harmonic mean of 88.3. A product of over 999 isn't given as a value, since it is only rough, and the k-mesh's noise can make it far too low.", "The mean plasma frequency is 1.14 eV for the majority spin and 1.13 eV for the minority spin, which add in squares. In these sums the two spins have 0.03 and 0.23 states per eV and atom, with root-mean-square velocities of 6.58 and 2.36 × 10⁵ m/s. With one relaxation time, the current's spin polarisation is 1%, in favour of the majority spin.", "A plasma frequency under 0.2 eV may be mostly the k-mesh's noise.", "The remaining notes are on the crystal's structure and ground state.", "The magnetic order is undecided, since the lowest states are too close to rank with confidence.", "The crystal comes out as a metal with its U, which suits insulators: a U favours moments, and an order of charges or orbitals that would open a gap can be missed."]}, "run_times": {"this_property": ["r²SCAN+U+rVV10 single point with band energies, 24 runs (18 atoms, 288 k-points, spin-polarised): from 85 s (bands at 346 k-points) to 7.4 min (bands at 320 k-points) on 16 vCPUs, summing to 70 min.", "BoltzTraP2, band interpolation and Boltzmann transport, 5 runs (18 atoms): from 2 s (5 bands, 197 irreducible k-points) to 10 s (5 bands, 1,384 irreducible k-points) on 4 vCPUs, summing to 22 s.", "BoltzTraP2, band interpolation and Boltzmann transport (18 atoms, 4 bands, 4,232 irreducible k-points): 55 s on 32 vCPUs (Intel Xeon).", "Together these used 19 vCPU-hours."]}}